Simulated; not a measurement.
{"property": "adsorption energy beyond DFT", "adsorbate": "pyridine", "adsorbate_name": "pyridine", "adsorbate_formula": "C5H5N", "surface": "bare TiN(100)", "series": ["Adsorption of aromatic rings on bare TiN(100), changing the ring", "Adsorption of pyridine on the bare (100) faces of cubic nitrides and carbides, changing the compound", "Adsorption of pyridine on the metals, nitrides and oxides that meet in selective deposition, changing the surface"], "definition": "The energy of the slab with one adsorbate, less those of the relaxed clean slab and the free adsorbate, so that a negative one means binding. It has no zero-point, thermal or spin–orbit term.", "slab": "The slab was cut from the bulk crystal, with 4 atomic layers. The lowest 2 are held at the bulk's places. Its cell has 52 Ti and 52 N, and one adsorbate on one side, which is 0.86 per nm².", "structures": "A value beyond DFT is from single points on r²SCAN+rVV10's lattice and structures, and not at its own minimum. The structure with the adsorbate is the lowest found in which it stays whole, from poses that learned potentials proposed. Its N is bonded to 1 Ti of the surface; 5 of its C are each bonded to 1 Ti of the surface.", "methods": {"RPA": "Exact exchange and the RPA's correlation on PBEsol's orbitals, with PAW, cutoffs of 570 eV for the orbitals and 200 eV for the response, and the DFT code's own corrections for that cutoff and for the mesh. It takes the whole slab, without spin, in a cell 22 Å high, with a shifted 2×2 mesh, and the free adsorbate in a box. The slab has Fermi–Dirac smearing of 0.1 eV.", "the functionals": "Plane-wave PAW DFT, with a dipole correction and Gaussian smearing of 0.2 eV, extrapolated to none. r²SCAN+rVV10 relaxed the slabs at a cutoff of 570 eV with a shifted 2×2 mesh, and their energies are single points with a Γ-centred 3×3 mesh. rev-vdW-DF2 and vdW-DF2 each relaxed the lowest structure and its references again, with no search of its own (so a looser form may be lower in it) and with the slab scaled to its own lattice, at 510 eV (570 for vdW-DF2). The free adsorbate is in a box, at Γ with 0.01 eV of smearing, relaxed from a conformer that the learned potential OrbMol chose. The DFT code's cutoffs are the middle of a smooth edge, and its single points have its search for lower electronic states. The slab's runs have no spin."}, "known_errors": {"beyond DFT": "This sort of face and adsorbate is unchecked against measurements. In tests of convergence alone, a finer mesh or a higher response cutoff moved the RPA by 0.01 eV (1%) on average.", "the functionals": "Against 5 measured energies of small molecules on RuO₂, IrO₂ and TiN, r²SCAN+rVV10 failed our check. It missed them by 0.47 eV on average (41% of their mean), mostly binding too strongly. The other methods' errors in the energies were 31% in rev-vdW-DF2, 17% in vdW-DF2 and 36% in RPBE. Against the RPA on its own structures, on Cu, Ru, Mo and TiN, r²SCAN+rVV10 bound molecules more strongly by 0.42 eV on average (44%, in 38 cases), and atoms and radicals by 0.45 eV (12%, in 17). rev-vdW-DF2 did so by 21% and 13%. In 70 random cases, two searches that were at least as thorough as this one differed by over 0.05 eV in five (by up to 1.2 eV, or about 50%), and in a sixth only one of them found a minimum with the molecule whole. So a lower structure is missed in a few per cent or more. In 25 cases, 1.3 to 2 times the area moved the energy by 0.02 eV on average (1%), and 0.19 at most. On ten metallic faces two more held layers moved CO's and O's energies by 0.06 eV on average (2%), and by 0.13 at most. "}, "adsorption_energy_eV": {"RPA": -0.83, "r²SCAN+rVV10": -1.34, "rev-vdW-DF2": -0.93, "vdW-DF2": -0.48}, "agreement": "All the methods agree on the sign.", "structure": {"about": "In Å, from the slab's nearest atom, with z along the outward normal.", "cell_ang": [[10.77, 0.0, 0.0], [0.0, 10.77, 0.0], [0.0, 0.0, 27.0]], "adsorbate": ["C 0.70 -3.52 2.14", "C -0.64 -2.94 2.34", "C -0.87 -1.60 2.24", "N 0.13 -0.65 1.96", "C 1.42 -1.15 2.24", "C 1.72 -2.47 2.34", "H 0.88 -4.42 2.73", "H -1.46 -3.58 2.67", "H -1.85 -1.19 2.47", "H 2.17 -0.39 2.46", "H 2.72 -2.75 2.67"], "nearest_atoms_of_the_slab": ["Ti 0.00 0.00 0.00", "Ti 0.83 -4.13 -0.03", "N 0.42 -2.09 -0.28", "Ti 2.48 -1.67 -0.16", "Ti -1.65 -2.49 -0.16", "N 2.08 0.44 -0.12", "N -2.09 -0.40 -0.12", "N 2.92 -3.75 -0.12", "N -1.25 -4.58 -0.12", "N 1.24 -6.21 -0.09", "N -0.42 2.07 -0.10", "Ti 4.15 0.83 -0.25", "Ti -4.15 -0.83 -0.24", "N 4.55 -1.24 -0.08", "N -3.73 -2.90 -0.08", "Ti 4.98 -3.31 -0.24", "Ti -3.32 -4.97 -0.24"]}, "run_times": ["the RPA on PBEsol's orbitals, in the DFT code (115 atoms): 211 s on one H200.", "the RPA on PBEsol's orbitals, in the DFT code (104 atoms): 227 s on one H100.", "the RPA on PBEsol's orbitals, for the free adsorbate, in the DFT code (11 atoms): 29 s on one H200."]}